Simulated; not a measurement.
{"formula": "BaAu2O2", "space_group": "I4_1/amd", "property": "refractive index and optical absorption", "method": {"name": "r²SCAN with spin–orbit coupling, by independent particles, with the shift that would give HSE06's gap without the coupling, and without excitons, local fields or phonons", "program": "dft", "known_error": "In our tests it missed 15 measured gaps of compounds of Tl, Pb or Bi by 0.4 eV on average, mostly too low, and eight refractive indices were 4% too high."}, "notes": ["Each transition is smeared by 0.1 eV, which limits how well an onset is placed.", "The onsets share the error of HSE06's gap. In our tests on 150 semiconductors to which it gave 1 to 4 eV, HSE06 missed the measured gap by 0.3 eV on average, and was up to about 1 eV too narrow in ionic ones.", "The remaining notes are on the crystal's structure and ground state.", "In our tests on compounds of Rh, Ir, Pd, Pt or Au with oxygen or a halogen, the gap in r²SCAN was typically 30 to 50% narrower than HSE06's, which may itself be too wide.", "With spin–orbit coupling a gap in r²SCAN is usually too narrow, so it needn't be nearer the real one than the gap without."], "structure": {"origin_choice": 2, "cell": {"a": 6.009, "c": 10.61}, "sites": [["Ba", "4a", 0, 0.75, 0.125], ["Au", "8d", 0, 0, 0.5], ["O", "8e", 0, 0.25, 0.121]], "relaxed_in": "r²SCAN", "starting_structure": "a guess, made by putting other elements into another crystal's structure, and relaxing or resizing it with learned potentials"}, "values": {"refractive_index_at_long_wavelengths": 2.45, "electronic_permittivity": 5.99, "refractive_index_at_589_nm": 2.66, "refractive_index_at_589_nm_by_polarisation": {"across c": 2.67, "along c": 2.64}, "birefringence_at_long_wavelengths": 0.005, "birefringence_at_589_nm": 0.033, "abbe_number": null, "onset_of_direct_absorption_at_1_per_μm_eV": 2.36, "onset_above_band_gap_eV": 0.17, "onset_of_direct_absorption_at_10_per_μm_eV": 3.07, "direct_absorption_at_589_nm_per_μm": 0, "efficiency_of_an_ideal_solar_cell_0.5_μm_thick_by_direct_absorption_percent": 14.6}, "ground_state": {"method": "r²SCAN", "program": "dft", "energy_above_hull_meV_per_atom": 77, "magnetic_order": "none"}, "notes_on_the_results": {"notes": ["Every transition is moved up by 0.65 eV, which without the coupling would make the least direct gap 2.62 eV, as in HSE06. The coupling narrows r²SCAN's least direct gap by 0.43 eV, to 1.54 eV, which the shift makes 2.19 eV. It narrows r²SCAN's band gap by 0.43 eV, and the same change turns the 2.62 eV in HSE06 into 2.19 eV.", "All polarisations reach 1 per μm together, at 2.36 eV.", "Up to 9 eV, the mean ε₂, smoothed by 0.1 eV, has a peak of 6.7 at 5.5 eV.", "The mean index rises by 0.2343 from 656 to 486 nm, for an Abbe number of 7.1, which doesn't count, since the crystal absorbs at or near those wavelengths.", "Sunlight (AM1.5G) offers 10.7 mA/cm² above the band gap of 2.19 eV, of which a film 500 nm thick on a mirror, with no reflection at its front, absorbs 8.4. With only the radiative loss of a perfect absorber with that gap, a film's efficiency would be 14.6%.", "Without the coupling, by the same functional and shift, absorption would reach 1 per μm at 2.71 eV, which is 0.09 eV above its band gap of 2.62 eV; the spread between polarisations would be 0.27 eV; the index at 589 nm would be 2.57; a film's efficiency would be 8.6%.", "HSE06's own gap with the coupling is 2.08 eV, where this spectrum takes 2.19."]}, "run_times": {"this_property": ["r²SCAN single point (10 atoms, 75 k-points): 10 s on 4 vCPUs (Intel Xeon).", "HSE06 single point with band energies (10 atoms, 75 k-points, bands at 2 k-points): 18 s on 16 vCPUs (Intel Xeon).", "r²SCAN+SOC single point with band energies (10 atoms, 75 k-points, with a search for the band edges over many further k-points): 15 s on 16 vCPUs (Intel Xeon).", "r²SCAN+SOC single point with independent-particle optics (10 atoms, 75 k-points, 9,375-point k-mesh for the optics, 216 bands): 12 min on 16 vCPUs (Intel Xeon).", "r²SCAN single point with independent-particle optics (10 atoms, 75 k-points, 9,375-point k-mesh for the optics, 108 bands): 70 s on 16 vCPUs (Intel Xeon).", "r²SCAN single point with independent-particle optics (10 atoms, 5×5×5 k-mesh, 108 bands, k·p interpolation between the k-points): 54 s on 4 vCPUs (Intel Xeon).", "Together these used 3.7 vCPU-hours."]}}